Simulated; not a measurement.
{"formula": "Sn3GeSe4", "space_group": "Pm", "property": "point defect", "of": {"defect": "P on Se's site", "site": ["Se", "1a", 0.3972, 0, 0.2528]}, "method": {"name": "HSE06 supercell at one k-point, with the atoms held where r²SCAN+rVV10 left them after a search in PBEsol, and corrected for its size", "program": "VASP 6.6.1, with our DFT code for the band gap and the permittivities, and pydefect 0.10.1 for the correction"}, "notes": ["Charges from +1 to −3 were calculated, in a supercell of 48 atoms whose images lie 10.0 Å apart. There, at one mean-value k-point, away from Γ, VASP relaxed 19 defect structures with PBEsol, and then, with r²SCAN+rVV10, the best at each charge that the defect held. A relaxation stops, often at its first step in the second functional, once it is predicted to gain under 4 meV more in the first or 8 meV in the second, and that gain is counted. One that runs out of steps may have up to 50 meV left. The size correction (after Kumagai and Oba) uses a static permittivity of 24 to 34 by axis. Of three sites it is on the one that is lowest at a charge of −1, by 0.07 and 0.17 eV in PBEsol. Its other charges were started only there, and on another site its levels may differ. Of the four sites that Se has, only three were calculated.", "Only the nearest neighbours are listed, so longer bonds may be left out.", "A shallow level's depth isn't the hybrid's own, since the model takes its mass and permittivity from the study in r²SCAN."], "caution": "Some of these results are doubtful; see the notes after them.", "values": {"host_band_gap_eV": 0.95, "stable_charges": [0, -1], "transition_levels": [{"charges": "0/-1", "above_valence_band_eV": 0.0, "below_conduction_band_eV": 0.95, "kind": "shallow acceptor"}]}, "structure": {"cell": {"a": 4.579, "b": 4.039, "c": 11.367, "beta": 90.19}, "sites": [["Sn", "1a", 0, 0, 0], ["Sn", "1a", 0.2706, 0, 0.4906], ["Sn", "1b", 0.4959, 0.5, 0.7297], ["Ge", "1b", 0.7556, 0.5, 0.2351], ["Se", "1a", 0.3972, 0, 0.2528], ["Se", "1a", 0.8991, 0, 0.7574], ["Se", "1b", 0.4025, 0.5, 0.9668], ["Se", "1b", 0.8691, 0.5, 0.4547]], "relaxed_in": "r²SCAN+rVV10", "starting_structure": "a calculated one from the Open Quantum Materials Database"}, "ground_state": {"method": "r²SCAN+rVV10", "program": "our DFT code", "energy_above_hull_meV_per_atom": 14, "magnetic_order": "none"}, "notes_on_the_results": {"notes": ["VASP then ran HSE06 on two of the defect's structures and on the perfect cell, with the atoms held. Those are the states that were stable in r²SCAN or might become so, and the hybrid hasn't tested any other charge. The valence-band top is the perfect cell's highest level, moved by r²SCAN's step from its k-point to the true top, and the gap of 0.9 eV is HSE06's by our DFT code. These values leave out spin–orbit coupling, which narrows the ground state's gap by 0.03 eV.", "As the Fermi level rises through the gap, the defect's charge goes from 0 to −1. (0/−1) is shallow: no deeper state of its hole was found, and a hydrogen-like model with a calculated band mass of 0.32 free-electron masses binds it by under 0.01 eV. No positive state was found to be stable in the gap.", "Counting from the valence-band top, the study from r²SCAN+rVV10's energies, in the same gap, has (0/−1) shallow, under 0.01 eV from the valence-band top by a hydrogen-like model.", "At a charge of −1, it has 2 Ge at 2.46 to 2.49 Å and 1 Sn at 2.62 Å, where Se had 2 Ge at 2.61 Å and 1 Sn at 2.77 Å.", "In HSE06 some of the charge is in a band at a charge of 0, so that state is left out.", "At a charge of −3 at least one starting structure didn't settle, or rearranged the whole cell, and is left out.", "These further numbers aren't settled. A state at a charge of 0 isn't counted, since some of the charge is in a band. If it is counted, then by HSE06's own states, at 0 and −1, (0/−1) lies 0.01 eV inside the valence band. The energy of so spread a hole depends on the cell. At its one k-point, the perfect crystal's highest filled level lies 0.23 eV below the valence-band top, and the hole gains up to 0.10 eV by exchange with itself.", "The remaining notes are on the crystal's structure and ground state.", "At its size, the gap in r²SCAN+rVV10 is typically 20 to 40% too narrow, by our tests, and can be under half the real one."], "on_the_method": {"known_error": "Only two deep acceptors' levels were checked, which were 0.06 and 0.13 eV deeper than measured."}}, "run_times": {"this_property": ["Our DFT code, r²SCAN single point, 2 runs (8 atoms): 15 s (50 k-points) and 37 s (192 k-points) on 4 vCPUs (AMD EPYC).", "Our DFT code, r²SCAN single point with band energies (8 atoms, 100 k-points, bands at 178 k-points): 15 s on 16 vCPUs (AMD EPYC).", "Our DFT code, r²SCAN single point with band energies, 2 runs (8 atoms, 100 k-points): 30 s (bands at 56 k-points) and 32 s (bands at 68 k-points) on 4 vCPUs (AMD EPYC).", "Our DFT code, HSE06 single point with band energies (8 atoms, 72 k-points, bands at 6 k-points): 3.5 min on 16 vCPUs (AMD EPYC).", "Our DFT code, r²SCAN single point with band energies (8 atoms, 96 k-points, bands at 4 k-points): 16 s on 4 vCPUs (AMD EPYC).", "Our DFT code, r²SCAN DFPT Γ-point phonons, permittivity and Born charges with their ground state (8 atoms, 100 k-points, 840-point k-mesh for the density and further k-points of its own for the field's response): 3.2 min on 16 vCPUs (AMD EPYC).", "pydefect, finite-size charge corrections, 21 runs: 2 to 4 s each on 4 vCPUs (AMD EPYC), summing to 44 s.", "Its runs, timed or not, include those on the perfect crystal, and the semilocal search for the defect's structures."]}}